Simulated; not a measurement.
{"formula": "SrCeCuSe2S", "space_group": "Cmcm", "property": "band gap", "method": {"name": "HSE06, without phonons or spin–orbit coupling", "program": "dft", "known_error": "We have no test on such magnets, and in our tests on 44 magnetic insulators of 3d metals HSE06 missed the measured gap by 0.7 eV on average."}, "notes": ["Whether the gap is direct is judged in the zone of the magnetic cell, which is twice as large as the crystal's primitive cell and folds its bands.", "The remaining notes are on the crystal's structure and ground state.", "r²SCAN leaves the 4f electron of trivalent Ce at the Fermi level, which can make an insulator a metal. A partly filled 4f shell has several states in r²SCAN, and a calculation can end in one that is up to 0.1 eV per atom above the lowest.", "r²SCAN+rVV10 can choose the wrong magnetic order, or give one to a crystal that really has none."], "caution": "The crystal's structure or ground state is in some doubt; see the notes after the results.", "values": {"band_gap_eV": 2.01, "gap_type": "indirect", "least_direct_gap_eV": 2.31}, "structure": {"cell": {"a": 4.118, "b": 13.273, "c": 10.702}, "sites": [["Sr", "4c", 0, 0.2624, 0.25], ["Ce", "4a", 0, 0, 0], ["Cu", "4c", 0, 0.5278, 0.25], ["Se", "8f", 0, 0.3534, 0.5749], ["S", "4c", 0, 0.9298, 0.25]], "relaxed_in": "r²SCAN+rVV10", "starting_structure": "a calculated one from the Open Quantum Materials Database"}, "ground_state": {"method": "r²SCAN+rVV10", "program": "dft", "energy_above_hull_meV_per_atom": 3, "band_gap_eV": 0.41, "magnetic_order": "antiferromagnetic", "kind_of_order_is_decided_in_this_method": false}, "notes_on_the_results": {"notes": ["The remaining notes are on the crystal's structure and ground state.", "The magnetic order is undecided, since the lowest states are too close to rank with confidence.", "The gap depends on the order: in r²SCAN+rVV10 and on the same k-points, another state, with a net moment of 1.0 μB per formula unit, has a gap that is 0.09 eV narrower."]}, "run_times": {"this_property": ["HSE06 single point with band energies (24 atoms, 12 k-points, bands at 7 k-points, spin-polarised): 12 min on 32 vCPUs (Intel Xeon)."]}}